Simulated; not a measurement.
{"formula": "MgTe", "space_group": "F-43m", "property": "point defect", "of": {"defect": "interstitial Li"}, "method": {"name": "HSE06 supercell at one k-point, with the atoms held where r²SCAN+rVV10 left them after a search in PBEsol, and corrected for its size", "program": "VASP 6.6.1, with our DFT code for the band gap and the permittivities, and pydefect 0.10.1 for the correction", "known_error": "This sort of defect wasn't checked systematically, but donors' levels deeper than 0.1 eV were 0.3 eV from measured ones on average, and anion vacancies' 0.5 eV."}, "notes": ["Charges from +1 to −3 were calculated, in a supercell of 54 atoms whose images lie 13.7 Å apart. There, at one mean-value k-point, away from Γ, VASP relaxed 14 defect structures with PBEsol, and then, with r²SCAN+rVV10, the best at each charge that the defect held. A relaxation stops, often at its first step in the second functional, once it is predicted to gain under 4 meV more in the first or 8 meV in the second, and that gain is counted. One that runs out of steps may have up to 50 meV left. The size correction (after Kumagai and Oba) uses a static permittivity of 7.2.", "Only the nearest neighbours are listed, so longer bonds may be left out.", "The remaining notes are on the crystal's structure and ground state.", "The gap in r²SCAN+rVV10 is typically 20 to 30% too narrow, by our tests.", "With spin–orbit coupling a gap in r²SCAN+rVV10 is usually too narrow, so it needn't be nearer the real one than the gap without."], "caution": "Some of these results are doubtful; see the notes after them.", "values": {"host_band_gap_eV": 3.33, "stable_charges": [1, 0], "transition_levels": [{"charges": "+1/0", "above_valence_band_eV": 3.28, "below_conduction_band_eV": 0.05, "kind": "shallow donor"}]}, "structure": {"cell": {"a": 6.441}, "sites": [["Mg", "4a", 0, 0, 0], ["Te", "4c", 0.25, 0.25, 0.25]], "relaxed_in": "r²SCAN+rVV10", "starting_structure": "a calculated one from the Open Quantum Materials Database"}, "ground_state": {"method": "r²SCAN+rVV10", "program": "our DFT code", "energy_above_hull_meV_per_atom": 0, "magnetic_order": "none"}, "notes_on_the_results": {"notes": ["VASP then ran HSE06 on four of the defect's structures and on the perfect cell, with the atoms held. Those are the states that were stable in r²SCAN or might become so, and the hybrid hasn't tested any other charge. The valence-band top is the perfect cell's highest level, moved by r²SCAN's step from its k-point to the true top, and the gap of 3.3 eV is HSE06's by our DFT code. These values leave out spin–orbit coupling, which narrows the ground state's gap by 0.26 eV.", "As the Fermi level rises through the gap, the defect's charge goes from +1 to 0. (+1/0) is shallow: no deeper state of its electron was found, and a hydrogen-like model with a calculated band mass of 0.2 free-electron masses binds it by roughly 0.052 eV. No negative state was found to be stable in the gap (though the crossing (+1/−1) lies only 0.12 eV inside the conduction band).", "Counting from the valence-band top, the study from r²SCAN+rVV10's energies, in the same gap, has (+1/0) shallow, about 0.052 eV from the conduction-band bottom by a hydrogen-like model.", "At a charge of +1, it has 4 Te at 2.75 to 2.78 Å and 6 Mg at 3.32 Å.", "These further numbers aren't settled. Another state at a charge of 0 isn't counted, since some of the charge is in a band. If it is counted, then by HSE06's own states, at +1, 0 and −1, (+1/0) lies 0.21 eV inside the conduction band. The energy of so spread an electron depends on the cell. At its one k-point, the perfect crystal's lowest empty level lies 0.67 eV above the conduction-band bottom, and the electron gains up to 0.07 eV by exchange with itself.", "A shallow level's depth isn't the hybrid's own, since the model takes its mass and permittivity from the study in r²SCAN. HSE06 often makes so wide a gap too narrow, by a few tenths of an eV or, in the widest, by over 2 eV, so levels may lie further from one edge or both than is given, and one just inside the true gap may be missed."]}, "run_times": {"this_property": ["Our DFT code, r²SCAN single point, 2 runs (2 atoms): 3 s (5×5×5 k-mesh) and 4 s (8×8×8 k-mesh) on 4 vCPUs (Intel Xeon).", "Our DFT code, r²SCAN single point with band energies, 3 runs (2 atoms): from 3 s (5×5×5 k-mesh, bands at 11 k-points) to 6 s (7×7×7 k-mesh, bands at 4 k-points) on 4 vCPUs, summing to 13 s.", "Our DFT code, HSE06 single point (2 atoms, 4×4×4 k-mesh): 6 s on 16 vCPUs (AMD EPYC).", "Our DFT code, r²SCAN DFPT Γ-point phonons, permittivity and Born charges with their ground state (2 atoms, 5×5×5 k-mesh, further k-points of its own for the field's response): 11 s on 4 vCPUs (AMD EPYC).", "pydefect, finite-size charge corrections, 18 runs: 2 to 3 s each on 4 vCPUs, summing to 41 s.", "Its runs, timed or not, include those on the perfect crystal, and the semilocal search for the defect's structures."]}}